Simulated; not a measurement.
{"formula": "Rb3K2NaI6", "space_group": "C2/m", "property": "orbital make-up of the electronic states", "method": {"name": "r²SCAN+rVV10, with Löwdin's projections of the states", "program": "our DFT code", "known_error": "In our tests on 61 crystals, our DFT code and VASP agreed within 0.05 eV on a centre and 1 point on a share nine times in ten, but another choice of orbitals often changes a share by 10 to 60% of itself, and typically moves a centre by 0.1 eV, or by 0.3 for an early metal's d and 0.7 for a metal's p."}, "notes": ["Our DFT code projects the states on free atoms' orbitals, made orthogonal by Löwdin's method, and our own script averages over energy, so counts and shares are approximate.", "A shell's centre is the mean energy of the middle 80% of its filled states, over all its element's atoms, and its marks are the means around their 10% and 90% points. Its count includes its share of the bonds, so a formally empty shell has one too.", "Energies are from the valence-band top, and states are counted down to −17 eV. A shell may have gaps between its marks, so its centre is a mean and needn't be a level. Weight in a distant band can pull a mark far out, and the centre too.", "The shares of the highest filled and the lowest empty state are means over any states that are degenerate with them. Those within 0.3 eV can differ, since a flatter band nearby can outweigh that state.", "These states are calculated without spin–orbit coupling, which would split I 5p and Rb 4p.", "The remaining notes are on the crystal's structure and ground state.", "The gap of a halide in r²SCAN+rVV10 is typically 25 to 35% too narrow, by our tests.", "With spin–orbit coupling a gap in r²SCAN+rVV10 is usually too narrow, so it needn't be nearer the real one than the gap without."], "caution": "Some of these results are doubtful; see the notes after them.", "structure": {"cell": {"a": 8.623, "b": 14.921, "c": 8.679, "beta": 109.38}, "sites": [["Rb", "2a", 0, 0, 0], ["Rb", "4g", 0, 0.3284, 0], ["K", "4h", 0, 0.1653, 0.5], ["Na", "2d", 0, 0.5, 0.5], ["I", "4i", 0.2591, 0, 0.7329], ["I", "8j", 0.2351, 0.3404, 0.7281]], "relaxed_in": "r²SCAN+rVV10", "starting_structure": "a calculated one from the Alexandria database"}, "values": {"filled_shells": {"Rb 4p": {"electrons_per_atom": 6.0, "centre_eV": -9.47, "lower_mark_eV": -9.6, "upper_mark_eV": -9.4}, "K 3p": {"electrons_per_atom": 6.0, "centre_eV": -12.23, "lower_mark_eV": -12.3, "upper_mark_eV": -12.2}, "I 5p": {"electrons_per_atom": 5.7, "centre_eV": -0.57, "lower_mark_eV": -1.1, "upper_mark_eV": -0.2}}, "shares_within_0.3_eV_of_the_valence_band_top_percent": {"I 5p": 99, "the rest": 1}, "shares_within_0.3_eV_of_the_conduction_band_bottom_percent": {"I 5p": 3, "the rest": 97}, "shares_of_the_highest_filled_state_percent": {"I 5p": 99, "the rest": 1}, "shares_of_the_lowest_empty_state_percent": {"the rest": 100}}, "ground_state": {"method": "r²SCAN+rVV10", "program": "our DFT code", "energy_above_hull_meV_per_atom": 11, "magnetic_order": "none"}, "notes_on_the_results": {"notes": ["The highest energy at which Rb 4p holds most of the states is −9.28 eV, and the next band begins 7.80 eV above that. The highest energy at which K 3p holds most of the states is −12.18 eV, and the next band begins 1.20 eV above that.", "The rest of the states lies in shells that aren't named, such as most elements' outer s, or in no orbital, as between the atoms. At the conduction-band bottom it is so large that the named shells are a poor description. Most metals' empty p shells aren't projected on, so their neighbours' counts and shares take in part of that weight."]}, "run_times": {"this_property": ["Our DFT code, r²SCAN+rVV10 single point with density of states (12 atoms, 48 k-points, 448-point k-mesh for the density of states): 78 s on 16 vCPUs (Intel Xeon)."]}}